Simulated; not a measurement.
{"formula": "GdAg3P2S8", "space_group": "C2/c", "property": "electric field gradients and quadrupole couplings", "method": {"name": "r²SCAN", "program": "dft", "known_error": "In our tests on 74 crystals, none a known magnet or with a U, 83 quadrupole couplings lay typically 10% from the measured ones, but small ones can be far off, and in four salts with nearly degenerate d orbitals Fe's Mössbauer splittings were mostly 1.6 to 3 times too large."}, "notes": ["The gradients are for atoms at rest. Vzz is the tensor's principal value of largest size. A coupling is the size of eQVzz/h, for the isotope's tabulated quadrupole moment Q (Stone, IAEA, INDC(NDS)-0833, 2021). A site's number counts its element's sites in the structure's order.", "Spin–orbit coupling is left out, which can move the gradients at and beside Gd. In our tests it moved some heavy elements' by next to nothing, and Bi's in Bi₂Se₃ by over half.", "The gradient at Gd is less sure than the known error says: in our tests on three metals, Gd's was 0.4 to 1.6 times the measured one.", "The gradients are those of the magnetic state, whose order, uneven filling of the orbitals or slight distortion can give a site a gradient or an asymmetry that the structure's symmetry forbids. Where it makes a site's atoms differ, the largest is given. An NQR line leaves out the hyperfine field of that order, which would split it.", "The remaining notes are on the crystal's structure and ground state.", "The gap in r²SCAN is typically 20 to 30% too narrow, by our tests.", "r²SCAN can choose the wrong magnetic order, or give one to a crystal that really has none."], "caution": "The crystal's structure or ground state is in some doubt; see the notes after the results.", "structure": {"cell": {"a": 17.014, "b": 9.308, "c": 9.483, "beta": 123.32}, "sites": [["Ag", "4e", 0, 0.0694, 0.25], ["Ag", "8f", 0.1506, 0.1133, 0.773], ["Gd", "4e", 0, 0.4656, 0.25], ["P", "8f", 0.0986, 0.2563, 0.0677], ["S", "8f", 0.0415, 0.3209, 0.5788], ["S", "8f", 0.1252, 0.0524, 0.0219], ["S", "8f", 0.136, 0.261, 0.312], ["S", "8f", 0.1691, 0.4047, 0.0205]], "relaxed_in": "r²SCAN", "starting_structure": "a guess, made by putting other elements into another crystal's structure, and relaxing or resizing it with learned potentials"}, "values": {"sites": {"Ag1": {"Vzz_1e21_V_per_m2": 6.98, "asymmetry": 0.53}, "Ag2": {"Vzz_1e21_V_per_m2": 6.37, "asymmetry": 0.48}, "Gd": {"Vzz_1e21_V_per_m2": 9.25, "asymmetry": 0.68, "isotope": "155Gd", "quadrupole_coupling_size_MHz": 284, "highest_NQR_line_MHz": 153}, "P": {"Vzz_1e21_V_per_m2": 1.35, "asymmetry": 0.4}, "S1": {"Vzz_1e21_V_per_m2": 16.2, "asymmetry": 0.23, "Vzz_axis": "towards a neighbouring P", "isotope": "33S", "quadrupole_coupling_size_MHz": 27.2, "highest_NQR_line_MHz": 13.7}, "S2": {"Vzz_1e21_V_per_m2": 16.8, "asymmetry": 0.49, "Vzz_axis": "towards a neighbouring P", "isotope": "33S", "quadrupole_coupling_size_MHz": 28.2, "highest_NQR_line_MHz": 14.7}, "S3": {"Vzz_1e21_V_per_m2": 16.5, "asymmetry": 0.21, "Vzz_axis": "towards a neighbouring P", "isotope": "33S", "quadrupole_coupling_size_MHz": 27.7, "highest_NQR_line_MHz": 14.0}, "S4": {"Vzz_1e21_V_per_m2": 18.1, "asymmetry": 0.5, "Vzz_axis": "towards a neighbouring P", "isotope": "33S", "quadrupole_coupling_size_MHz": 30.3, "highest_NQR_line_MHz": 15.8}}}, "ground_state": {"method": "r²SCAN", "program": "dft", "energy_above_hull_meV_per_atom": 0, "magnetic_order": "ferromagnetic", "kind_of_order_is_decided_in_this_method": false}, "notes_on_the_results": {"notes": ["By Löwdin's projections, S2's p orbital along the axis of Vzz holds 1.20 electrons, and the two across it 1.74 each on average; S3's p orbital along the axis of Vzz holds 1.19 electrons, and the two across it 1.70 each on average; S4's p orbital along the axis of Vzz holds 1.19 electrons, and the two across it 1.73 each on average. These counts move charge from anions to cations, so they compare only between sites with like neighbours, and to about 0.03 electron. In our tests such counts followed large changes of a gradient, but not always those of about 10%.", "The remaining notes are on the crystal's structure and ground state.", "The magnetic order is undecided, since the lowest states are too close to rank with confidence."]}, "run_times": {"this_property": ["r²SCAN single point with electric field gradients (28 atoms, 4×4×4 k-mesh, spin-polarised): 74 s on 16 vCPUs (Intel Xeon).", "r²SCAN single point (28 atoms, 4×4×4 k-mesh, spin-polarised): 94 s on 16 vCPUs (Intel Xeon).", "Together these used 45 vCPU-minutes."]}}